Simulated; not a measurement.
{"film": "Rh", "face": "Rh(100)", "precursor": "[RhCl(PF3)2]2", "co_reactants": ["O2"], "about": "A calculated cycle of thermal atomic layer deposition (ALD), in growth on one face of the film itself, so it says nothing of nucleation on another material. Its values are calculated, and use a measurement only where they say so. The precursor and the process may never have been tried, and volatility wasn't calculated. * marks an adsorbed species, (g) a gas and (s) a solid. Formulas show which atoms are joined, and no multiple bonds.", "caveat": "In rev-vdW-DF2's tests of this slab with Cl, CO and an adatom, a finer k-mesh than the energies' moved an energy of adsorption by up to 0.01 eV (0.6%), a wider cell (where the site was the same) by 0.007 eV (0.4%), and more held layers by 0.02 eV (1.1%), where the percentages are of those energies' mean size.", "series": ["Thermal ALD on Rh(100) with O2, in which the metal's precursor changes", "Thermal ALD on Rh(100) from [RhCl(PF3)2]2, in which the co-reactant changes", "Thermal ALD from [RhCl(PF3)2]2 and O2, in which the film or its face changes"], "conditions": "[RhCl(PF3)2]2 at 10 Pa for 2 s, then O2 at 100 Pa for 10 s, each followed by 5 s in vacuum. Single RhCl(PF3)2 units are in equilibrium with larger molecules, which are taken to land as such units with no barrier.", "method": {"slab": "The slab was cut from the crystal at rev-vdW-DF2's lattice (a = 3.811 Å), and is 7.6 Å thick, with its lowest 60% of atoms held. In rev-vdW-DF2 its surface energy is 14% above that of the lowest face that was tried, (111).", "dft": "Plane-wave PAW DFT in our DFT code. Each adsorbed fragment and each step was calculated alone on a slab about 11 to 14 Å wide. Learned potentials proposed poses and paths, and rev-vdW-DF2 gave the structures and the adsorbates' harmonic vibrations. r²SCAN+rVV10, optB88-vdW and RPBE are single points on those. optB88-vdW is close kin to rev-vdW-DF2, so their agreement shows little. RPBE has no dispersion, and can leave a molecule unbound on those structures, which acts as a false barrier to its landing, so its kinetics means little for bulky precursors.", "network": "The steps were listed by rule: the loss of each ligand, the scissions of small fragments, chosen transfers of H and of ligands, and the ways to volatile products. A step outside that list may be faster. A metal complex or silane that any of our cycles doses is taken only in the pose in which it lands, even where a step makes it on the face. Some have a form that is lower by 0.2 to about 2 eV, so such a step can be far too slow.", "rates": "Harmonic transition-state theory, on the adsorbates' own modes less a saddle's lowest, with those under 50 cm⁻¹ raised to that, and ideal gases with their full entropy. There's no tunnelling, and equivalent paths count once. Diffusion and a molecule's landing in its adsorbed state are assumed to have no barrier. An atom joins or leaves a solid, with no barrier, as a bare adatom. On a flat face a lone one usually lies well above the solid, so the last ligand may leave more easily at a real step or island. A metal atom can also do so with one of the face's O, as at a kink, and in a further run with one halogen. Either can give etching, which may or may not be real. Where DFT's layers of a compound film's own elements, or of Al or Zn, gather into islands, atoms also pass straight between those and the solids, which can speed etching as well as growth, though a step's values are a lone adatom's. Other atoms first have to leave theirs.", "simulation": "Our own mean-field rate equations, with 15 sites a nm² and nothing fitted to measurements, ran from the clean face for up to 100 cycles. Residues can go on building up for thousands, so even a growth that isn't marked as still changing may later fall, or stop. By-products never return, one with a metal, Si or B but no C or H leaves no faster than its vapour pressure in that functional allows (where it isn't also a reactant, and the calculated solids and 100 Pa of O2 can make it up; RPBE's is often many powers of ten above the others', and can give false etching), and the face keeps its structure. In a cycle, residues stay on top and block the face, and a solid that their chemical potentials favour is only noted. The precursor was also run by itself, on the steps that all its cycles on this face share, and once more with its metal's carbides, nitrides, oxides and phosphides free to grow and one atomic layer of the film within reach. Any carbon of its own can also become graphite, with no barrier, in a third such run, and in no other. In those three its own O, and its N except on a nitride, are crowded as its other fragments are. No other solid has a surface of its own, so the model can miss the growth of an oxide that ends a real window. The cycles ended sooner only where they repeated exactly, or were very slow to integrate. Any others are marked as still changing if their deposit varied by over 5% plus 0.005 atoms a nm² in the last 30, unless they swing. A swing's mean can depend on the time steps. Bare foreign adatoms that are under 1e-20 a site name no solid, unless the face also holds islands of them, or bare carbon chains. A gas whose solids weren't calculated is assumed to have another halide's vapour pressure: RhCl3 takes RhI3's. In rev-vdW-DF2 at 300 °C, 37 pairs of one metal's like chlorides, bromides and iodides, of which at least one was under 100 Pa, differed by a mean 0.8 powers of ten (6% of the free energy of vaporisation), and Mo's and Rh's fluorides by up to 4.", "crowding": "A fragment's binding weakens as in DFT's layers of it, or of one with the same two or more atoms other than H, and steeply beyond the densest, which a small cell can make too sharp for a large ligand. Any other, and NH3, is raised by the layer's spreading pressure times its van der Waals footprint, and if it's volatile by at most its binding. Any attraction in DFT's layers is left out, unless single atoms gather into islands. A gas with a calculated vapour pressure counts as volatile above 1e-4 Pa, a sharp switch that can itself start or stop the growth. Only this cycle's own layers lend their curves, so another cycle on this face may crowd the same fragment differently. A molecule that may lie on top of the layer takes almost no room, so one that evaporates slowly can pile up past a layer. A metal complex's saddle is raised as its reactants are, and any other by the mean of its two sides. There are no hydrogen bonds between unlike species, so NH3 and H2O are hindered too much. In 5678 of our rev-vdW-DF2 calculations of a fragment or a saddle in a layer of another, made after this rule was chosen, the mean rise was 0.52 eV, and 0.80 eV by this rule, whose mean error was 0.50 eV (77% of the rises' mean size). 40% of those layers were of O, CO, Cl or F, and 75% on pure metals. A full layer can jam, since a step's products need their whole size in it, which can give a false lack of growth. Growth can be very sensitive to those sizes: making one residue 7% smaller cut one cycle's a hundredfold, and giving fragments that differ only in H their own sizes, in place of one, moved some onsets by over 200 K, in several functionals alike. The model also assumes that H crowds only H, that bare metal atoms crowd only each other, that a co-reactant's own O, N, halogen, Si, B, Al or Zn species crowd only each other (but for O beside a halide or oxide precursor), and that all the rest crowd each other. In DFT's layers those groups do crowd each other. The assumption stands in for a real layer's defects and for reactions on top of it, so the groups' amounts can add up to more than a real face holds. One further run has a single group."}, "checks_against_measurements": ["This model missed our pass mark against published processes (70% of each outcome right, and temperatures within 50 K, better than guessing their median and 75% in order). So did an earlier version, whose cases guided its changes. It ran at its own doses, on flat faces, and is fitted to no case, but wasn't built blind to any. Growth counted, self-limited or not, at any temperature that the paper tried, unless one foreign solid stayed favoured. The figures are rev-vdW-DF2's. Its new cases are too few for a pass. Of 6 processes that grew the metal, it grew it in 3, but all of those are just old cases with one more dose. In 6 that grew an oxide or a nitride, it grew no metal, but nothing else either. For 7 precursors, its temperatures of decomposition were a mean 219 K from the published ones (42% of the absolute temperature; +162 K with its sign), or 120 K (23%; +40 K) if their carbon can become graphite, against 85 K for guessing their median. Many of the published ones are only upper bounds, and one is disputed. On the old cases, which are no test of the changes, it grew the metal in 19 of the 24 that did (RPBE in 4, and rev-vdW-DF2 in 2 if every adsorbate crowds every other), and wrongly in 3 of the 11 that didn't. It was off by 78 K (16%; +58 K) in 18 lowest reported temperatures of growth, against 47 K for guessing, and by 267 K (50%; +255 K) in 8 of decomposition, or 126 K (24%; +37 K) with graphite, against 86 K. Temperatures outside 50 to 650 °C count as those ends, and without graphite 9 of the 15 precursors didn't decompose below 650 °C. Most of the processes that grew the metal burn the ligands of Ru, Rh or Ir, and none confirms the model's growth from a chloride, or of a silicide or an aluminide.", "The model also missed our pass mark on published processes for Co, Cu, Ni, Pt, W and four nitrides, with no silicide or aluminide among them. They were listed beforehand, but the model was then changed after runs on closely related cycles, and a few weren't calculated. In rev-vdW-DF2 it grew the metal in 13 of 15 that did (7 if every adsorbate crowds every other, and 4 in RPBE), though two of those were only a Cu precursor's own decomposition. The count stayed at 13 until more of nitrogen's steps were added, which made it 14, but that came after these results had been seen, so the gain is no test. It grew the metal in just 2 of 12 more that had been set aside as poorer tests. It grew a conducting nitride in 2 of 10 that did, and only from 450 °C. Of 28 that gave an oxide, another nitride or nothing, it wrongly grew the conductor in 11 (4 with that crowding), and nothing in 14. With O₂ or O₃ as the only co-reactant, all 12 processes of Co, Cu, Ni and W really gave oxides, but it gave the metal in 7. It was off by a mean 122 K (23% of the absolute temperature; +89 K with its sign) in 11 lowest reported temperatures of growth, most of all on the nitrides, against 79 K for guessing their median. In 11 temperatures of decomposition, many only bounds and none on Cu or Ni, it was off by 264 K (51%; +264 K), or 135 K (26%; +84 K) with graphite, against 66 K. Those figures count as 650 °C the 2 that didn't grow below that, and the 7 that didn't decompose (1 with graphite).", "Against the tabulated enthalpies of 26 whole reactions of 12 precursors (halides, carbonyls and RuO₄), for each molecule of precursor, the mean absolute error was 1.57 eV (47% of the mean size) in rev-vdW-DF2, 1.59 (47%) in r²SCAN+rVV10, 1.94 (57%) in optB88-vdW and 1.76 (52%) in RPBE. Every one was too far uphill in every method, so the methods' spread doesn't show this error. VASP repeated three of them in all but RPBE, and was a further 0.05 to 0.36 eV uphill (2% to 13% of the error). In rev-vdW-DF2, 93 differences between them of over 0.3 eV (5.1 on average) were 15% off, and 95% had the right sign. So rev-vdW-DF2 missed our pass mark (0.5 eV and 15%). For 3 that burn two precursors' ligands, the mean absolute error was 5.53 eV (8.9% of the mean size) in rev-vdW-DF2, 4.46 (7.1%) in r²SCAN+rVV10, 5.67 (9.1%) in optB88-vdW and 4.88 (7.8%) in RPBE. So rev-vdW-DF2 missed our pass mark (the same).", "Against 15 barriers of small molecules on Ru, Rh, Ir and NiAl, derived from measurements (three are those of functionals that match molecular beams, one of them RPBE), the mean absolute error was 0.41 eV (46% of the mean size) in rev-vdW-DF2, 0.50 (55%) in r²SCAN+rVV10, 0.35 (39%) in optB88-vdW and 0.16 (18%) in RPBE. On average rev-vdW-DF2 put the 7 from the gas 0.56 eV (77%) too low, the 5 splittings on the surface 0.29 eV (31%) too low and the 3 recombinations 0.28 eV (22%) too high. In rev-vdW-DF2, 29 differences between them of over 0.2 eV (0.87 on average) were 58% off, and 86% had the right sign. So rev-vdW-DF2 missed our pass mark (0.2 eV and 25%, with differences under 50% off and 85% right in sign). RPBE met it. Trends between faces are barely tested. No measured case had a halogen, a precursor or a large ligand, or was on Mo or a silicide.", "Against 9 binding energies of H, O and small molecules on Ru, Rh and Ir, derived from measurements, the mean absolute error was 0.33 eV (29% of the mean size) in rev-vdW-DF2, 0.49 (43%) in r²SCAN+rVV10, 0.33 (29%) in optB88-vdW and 0.29 (25%) in RPBE. In rev-vdW-DF2, all of them were too strong. RPBE's error is mostly that of NH₃ and two alkanes, which it binds too weakly or not at all. In rev-vdW-DF2, 7 differences between them of over 0.2 eV (0.61 on average) were 25% off, and 100% had the right sign. So rev-vdW-DF2 missed our pass mark (0.2 eV and 25%, with differences under 50% off and 85% right in sign). Trends between faces are barely tested. No measured case had a halogen, a precursor or a large ligand, or was on Mo or a compound."], "this_network": {"fragments": 24, "steps": {"with a saddle": 22, "dropped, since a fragment of theirs falls apart by itself": 2}, "layers": 5}, "how_steps_are_given": "Each functional's list is the reaction energy and the barrier (electronic, in eV), and log10 of the rate constant per second at 200, 300 and 400 °C. All are for the bare face, and count from reactants that lie apart, so crowding changes them. A rate is the constant times each reactant's coverage, and a landing's is for one site at its dose's pressure. The bonds and the prefactor are rev-vdW-DF2's, and the prefactor goes with the electronic barrier at 300 °C. The lists of fastest steps rank only scissions, chosen transfers and desorption, and not additions or most other reverse steps, which may be faster.", "cycle": {"simulation": "rev-vdW-DF2's at 350 °C", "outcome": "unlimited growth, with solid RhO2 favoured", "its last cycle's balance for each Rh atom, to two figures, without traces but with side reactions, which an endless supply of gas can make huge": "RhCl(PF3)2(g) + 0.38 O2(g) → Rh(s) + 0.76 POF3(g) + 1.2 PF3(g) + 0.5 Cl2(g)", "doubt": "For its gases to leave at 350 °C, the model's crowding has to weaken their binding: Cl2's by at least 2.7 eV. On a real face they may stay, or react in another way.", "route": "One closed route along that cycle's net flows, for one unit of Rh. Others run beside it, so its net reaction needn't be the balance. On balance this route takes up no O2.", "net": {"reaction": "RhCl(PF3)2(g) → Rh(s) + 2 PF3(g) + 1/2 Cl2(g)", "electronic energy, and free energy at 200, 300 and 400 °C with each gas at 1 bar, in eV": {"rev-vdW-DF2": [0.74, -0.38, -0.58, -0.79], "r²SCAN+rVV10": [1.32, 0.2, -0.01, -0.21], "optB88-vdW": [0.77, -0.35, -0.56, -0.76], "RPBE": [0.99, -0.13, -0.34, -0.54]}, "agreement": "The functionals agree on the sign at 300 °C, where they differ by up to 0.57 eV, or 153% of its mean size.", "by_other_methods": {"about": "Enthalpy at 298 K, partly from measurement. The gases and the solid's free atoms are in each method, in Gaussians, with rev-vdW-DF2's vibrations. The atoms condense by their elements' measured enthalpies of sublimation (CRC Handbook, 2000), and a compound forms from its elements in rev-vdW-DF2. It has no spin–orbit coupling, whose lowering of a heavy atom would put deposition further downhill. No rate or simulation uses it. Against the tabulated enthalpies of 12 reductions of gaseous halides and oxides by H₂, the mean absolute error was 0.46 eV (20% of the mean size) in ωB97M-V, 0.55 (23%) in ωB97M(2) and 0.35 (15%) in CCSD(T). So ωB97M-V missed our pass mark (0.5 eV and 15%). On the 26 reactions by which the slabs' methods were checked, the mean absolute error was 0.72 eV (21% of the mean size) in ωB97M-V, 0.85 (25%) in ωB97M(2) and 0.32 (9.4%) in CCSD(T). On the 3 that burn ligands, the mean absolute error was 1.68 eV (2.7% of the mean size) in ωB97M-V, 1.68 (2.7%) in ωB97M(2) and 0.32 (2.1%) in CCSD(T) (on the 1 that gave a value). No scored case had Rh or Ir.", "enthalpy_at_25_°C_eV": {"CCSD(T)": 0.67, "ωB97M-V": 0.32, "ωB97M(2)": 0.79}}}, "doses": [{"dose": "[RhCl(PF3)2]2", "sum": "RhCl(PF3)2(g) → Rh(s) + 2 PF3(g) + Cl*", "steps": [{"step": "RhCl(PF3)2(g) → RhCl(PF3)2*", "rev-vdW-DF2": [-3.95, 0.0, -0.9, 1.1, 2.5], "r²SCAN+rVV10": [-4.56, 0.0, -2.0, 0.2, 1.8], "optB88-vdW": [-4.0, 0.0, -1.2, 0.9, 2.3], "RPBE": [-2.1, 0.0, 2.7, 3.6, 3.6]}, {"step": "RhCl(PF3)2* → RhCl(PF3)* + PF3*", "rev-vdW-DF2": [-0.25, 0.05, 11.5, 11.6, 11.6], "r²SCAN+rVV10": [-0.18, 0.07, 11.3, 11.4, 11.5], "optB88-vdW": [-0.24, 0.05, 11.4, 11.5, 11.6], "RPBE": [-0.47, 0.07, 11.2, 11.3, 11.4], "bonds_at_the_saddle": "Rh–P 3.25 Å", "log10_prefactor": 12.0}, {"step": "RhCl(PF3)* → RhCl* + PF3*", "rev-vdW-DF2": [-0.11, 0.12, 11.2, 11.4, 11.5], "r²SCAN+rVV10": [-0.1, 0.0, 12.4, 12.4, 12.4], "optB88-vdW": [-0.12, 0.14, 11.0, 11.2, 11.4], "RPBE": [-0.28, 0.34, 8.9, 9.5, 9.9], "bonds_at_the_saddle": "Rh–F 2.54 Å", "log10_prefactor": 12.5}, {"step": "PF3* → PF3(g)", "times": "2", "rev-vdW-DF2": [1.85, 1.85, -2.3, 0.9, 3.2], "r²SCAN+rVV10": [2.31, 2.31, -7.2, -3.1, -0.3], "optB88-vdW": [1.85, 1.85, -2.3, 0.9, 3.1], "RPBE": [1.27, 1.27, 3.9, 6.1, 7.5], "log10_prefactor": 17.2}, {"step": "RhCl* → Rh* + Cl*", "rev-vdW-DF2": [-0.23, 0.17, 10.5, 10.8, 11.0], "r²SCAN+rVV10": [-0.38, 0.08, 11.5, 11.7, 11.7], "optB88-vdW": [-0.2, 0.17, 10.5, 10.8, 11.0], "RPBE": [0.12, 0.41, 8.0, 8.7, 9.3], "bonds_at_the_saddle": "Rh–Cl 2.54 Å", "log10_prefactor": 12.3}, {"step": "Rh* → Rh(s)", "reaction_energy_eV": {"rev-vdW-DF2": -0.83, "r²SCAN+rVV10": -0.84, "optB88-vdW": -0.76, "RPBE": -0.67}}]}, {"dose": "O2", "sum": "Cl* → 1/2 Cl2(g)", "steps": [{"step": "2 Cl* → Cl2(g)", "times": "1/2", "note": "No minimum was found for Cl2*, whose pieces stand for it.", "rev-vdW-DF2": [4.83, 4.83, -35.2, -26.4, -20.2], "r²SCAN+rVV10": [5.54, 5.54, -42.8, -32.6, -25.5], "optB88-vdW": [4.77, 4.77, -34.6, -25.9, -19.8], "RPBE": [3.73, 3.73, -23.5, -16.7, -12.0], "log10_prefactor": 16.1}]}]}, "competing_reactions": {"fastest_steps_of_each_reactant_and_ligand": {"RhCl(PF3)2*": [{"step": "RhCl(PF3)2* → Rh(PF3)2* + Cl*, with no saddle by assumption", "note": "Many starts of RhCl(PF3)2* fell apart as they relaxed on the learned potential PET-MAD, so the simulation lets it split and rejoin with no saddle, beside any path that has one. DFT didn't test that.", "reaction_energy_eV": {"rev-vdW-DF2": -0.36, "r²SCAN+rVV10": -0.57, "optB88-vdW": -0.26, "RPBE": 0.02}}, {"step": "RhCl(PF3)2* → RhCl(PF3)* + PF3*", "values": "as above"}, {"step": "RhCl(PF3)2* → Rh(PF3)2* + Cl*", "rev-vdW-DF2": [-0.36, 0.21, 9.9, 10.2, 10.5], "r²SCAN+rVV10": [-0.57, 0.23, 9.7, 10.1, 10.4], "optB88-vdW": [-0.26, 0.22, 9.7, 10.1, 10.4], "RPBE": [0.02, 0.21, 9.9, 10.3, 10.5], "bonds_at_the_saddle": "Rh–Cl 3.23 Å", "log10_prefactor": 12.1}, {"step": "RhCl(PF3)2* → RhCl(PF3)2(g)", "rev-vdW-DF2": [3.95, 3.95, -24.0, -16.8, -11.8], "r²SCAN+rVV10": [4.56, 4.56, -30.5, -22.2, -16.4], "optB88-vdW": [4.0, 4.0, -24.5, -17.3, -12.2], "RPBE": [2.1, 2.1, -4.3, -0.6, 2.0], "log10_prefactor": 17.9}], "O2*": [{"step": "O2* → 2 O*", "rev-vdW-DF2": [-2.43, 0.05, 12.0, 12.1, 12.1], "r²SCAN+rVV10": [-2.73, 0.03, 12.1, 12.2, 12.2], "optB88-vdW": [-2.43, 0.04, 12.0, 12.1, 12.1], "RPBE": [-2.09, 0.08, 11.7, 11.8, 11.9], "bonds_at_the_saddle": "O–O 1.38 Å", "log10_prefactor": 12.5}, {"step": "O2* → O2(g)", "rev-vdW-DF2": [1.94, 1.94, -3.6, -0.2, 2.2], "r²SCAN+rVV10": [1.91, 1.91, -3.3, 0.1, 2.5], "optB88-vdW": [1.97, 1.97, -4.0, -0.4, 2.0], "RPBE": [1.27, 1.27, 3.4, 5.7, 7.2], "log10_prefactor": 16.9}], "PF3*": [{"step": "PF3* → PF2* + F*", "rev-vdW-DF2": [0.05, 0.91, 3.4, 5.0, 6.2], "r²SCAN+rVV10": [-0.06, 0.97, 2.8, 4.5, 5.8], "optB88-vdW": [0.11, 0.93, 3.2, 4.9, 6.1], "RPBE": [0.24, 1.09, 1.5, 3.4, 4.8], "bonds_at_the_saddle": "F–P 2.28 Å", "log10_prefactor": 13.1}, {"step": "PF3* → PF3(g)", "values": "as above"}]}, "the_precursor_alone": {"about": "One dose and purge of the precursor on the clean face at 400 °C, in rev-vdW-DF2's simulation.", "gases_given_off_less_taken_up_per_nm2": {"PF3(g)": 17, "[RhCl(PF3)2]2(g)": -2.9, "RhCl(PF3)2(g)": -2.8, "Cl2(g)": 0.82}, "left_on_each_nm2": {"Cl*": 6.9}, "doubt": "For its gases to leave at 400 °C, the model's crowding has to weaken their binding: Cl2's by at least 2.6 eV. On a real face they may stay, or react in another way.", "one_of_its_routes": "[RhCl(PF3)2]2(g) → 2 Rh(s) + 4 PF3(g) + 2 Cl*", "steps": [{"step": "[RhCl(PF3)2]2(g) → 2 RhCl(PF3)2*", "rev-vdW-DF2": [-5.56, 0.0, 3.5, 3.5, 3.4], "r²SCAN+rVV10": [-6.58, 0.0, 3.5, 3.5, 3.4], "optB88-vdW": [-5.61, 0.0, 3.5, 3.5, 3.4], "RPBE": [-2.56, 0.0, 3.5, 2.3, 0.3]}, {"step": "RhCl(PF3)2* → RhCl(PF3)* + PF3*", "times": "2", "values": "as above"}, {"step": "RhCl(PF3)* → RhCl* + PF3*", "times": "2", "values": "as above"}, {"step": "PF3* → PF3(g)", "times": "4", "values": "as above"}, {"step": "RhCl* → Rh* + Cl*", "times": "2", "values": "as above"}, {"step": "Rh* → Rh(s)", "times": "2", "values": "as above"}]}, "by_thermodynamics": {"about": "Each reactant's most favourable overall reaction by itself or with the film, whatever its rate, among the calculated solids and this network's gases, by rev-vdW-DF2's free energy at 300 °C.", "[RhCl(PF3)2]2": {"reaction": "[RhCl(PF3)2]2(g) → 2 Rh(s) + 4 PF3(g) + Cl2(g)", "electronic energy, and free energy at 200, 300 and 400 °C with each gas at 1 bar, in eV": {"rev-vdW-DF2": [3.83, 0.48, -0.14, -0.76], "r²SCAN+rVV10": [5.17, 1.83, 1.2, 0.59], "optB88-vdW": [3.93, 0.59, -0.03, -0.65], "RPBE": [3.63, 0.29, -0.34, -0.95]}, "agreement": "The functionals disagree on the sign at 300 °C, where they differ by up to 1.54 eV, or 360% of its mean size."}, "O2": {"reaction": "Rh(s) + O2(g) → RhO2(s)", "electronic energy, and free energy at 200, 300 and 400 °C with each gas at 1 bar, in eV": {"rev-vdW-DF2": [-2.83, -1.84, -1.65, -1.45], "r²SCAN+rVV10": [-3.03, -2.04, -1.85, -1.66], "optB88-vdW": [-3.05, -2.07, -1.87, -1.68], "RPBE": [-1.83, -0.85, -0.65, -0.46]}, "agreement": "The functionals agree on the sign at 300 °C, where they differ by up to 1.22 eV, or 81% of its mean size."}}, "decomposition_in_the_gas": {"method": "Single points in Gaussian bases in our DFT code, on PBE0-D3(BJ) structures, for the single steps that a search with the learned potential OrbMol-v2 found likeliest. Saddles have transition-state theory's rates, and bonds that break without one a ceiling, from rejoining at every collision. The rates are for 10 Pa of the vapour in 100 Pa of N2, and are forward ones alone, so less is lost where the products rejoin. Surfaces, chains and routes of several steps aren't counted, and can be far faster. Against 5 measured rates of silanes' and aluminium alkyls' eliminations at high pressure, the rates were off by a mean factor of 18.1 in ωB97M-V, 19.8 in PBE0-D3(BJ) and 86.0 in r²SCAN-D4. As free-energy barriers, in ωB97M-V, 8 differences between them of over 0.2 eV (0.68 on average) were 29% off, and 100% had the right sign. So ωB97M-V missed our pass mark (tenfold, with differences under 50% off and 85% right in sign). No transition metal's rate was checked, nor the slowing at low pressure. These rates aren't in the simulation.", "[RhCl(PF3)2]2": {"fastest_at_400_°C": "Rh2Cl2(PF3)4 → Rh2Cl2(PF3)3 + PF3", "log10 of a ceiling on the calculated channels' forward rate per second at 200, 300 and 400 °C": {"ωB97M-V": [-3.0, 1.0, 3.8], "PBE0-D3(BJ)": [-5.1, -0.7, 2.4], "r²SCAN-D4": [-7.0, -2.3, 1.1], "ωB97M(2)": [-5.8, -1.3, 1.9]}, "notes_on_the_results": {"doubts": ["The splitting of Rh2Cl2(PF3)4 isn't counted as decomposition. In ωB97M-V, under 0.1% of the formula units in 10 Pa are single RhCl(PF3)2 at 100 °C, and 0.626% at 400 °C. The total lacks their reactions with each other, and the oligomers' own channels, but for a neutral ligand's loss."]}}, "O2": {"fastest_at_400_°C": "O2 → 2 O", "log10 of a ceiling on the calculated channels' forward rate per second at 200, 300 and 400 °C": {"ωB97M-V": [-48.3, -38.7, -32.0], "PBE0-D3(BJ)": [-49.1, -39.4, -32.5], "r²SCAN-D4": [-51.4, -41.2, -34.1], "ωB97M(2)": [-47.9, -38.4, -31.7], "CCSD(T)": [-45.8, -36.6, -30.2]}}}}, "simulated_growth": {"about": "Simulated every 25 °C. Growth is the metal's atoms a nm² in the last cycle, and counts from 0.15. It's unlimited, as in chemical vapour deposition, if it's over 30 or if a dose of the precursor by itself still deposits over a quarter as much after 200 to 1,900 s of it, on the shared steps, which lack any traps or routes that this cycle's add. That deposit may then still be changing, by tenfold or more. What one reactant deposits otherwise is named at about that share, and etching is a net loss of the metal. Such rates assume an endless supply of gas. Self-limited growth needn't be saturated, since the cycle may clear the residues that stop a reactant by itself. A window is where growth is self-limited, the metal's share of the deposit is within 9 at.% of the film's, the precursor doesn't go on depositing with its residues, and no foreign solid is named. One is named only if it's favoured at the end of every dose (in unlimited growth, of the precursor's), among the elements and the incomplete set of compounds, nearly all binary, that were calculated. The face also has to hold over one atom a nm² of each of its foreign elements, even if only in whole ligands, so a solid may be favoured within a window too. Of several, the one that gains most for each of its atoms is named, though another may be more stable. All four functionals put every checked deposition from a halide, a carbonyl or RuO4 too far uphill, by about half of its enthalpy's mean size, so a lack of growth, or etching, may be false even where they agree.", "doubt": "RhO2 leaves as fast as its vapour pressure in the model allows at 350 to 425 °C in RPBE. That rate is an upper bound, and the pressure can be several powers of ten off, so any etching, onset or end of growth there is unsure. Near or below the simulated amounts of O*, DFT's layers rebuild the face or react, so their saturation is unsure, and a real face may go on reacting.", "rev-vdW-DF2": {"outcomes": {"50 to 325 °C": "no growth of Rh, with solid RhO2 favoured", "350 to 400 °C": "unlimited growth, with solid RhO2 favoured", "425 to 650 °C": "unlimited growth"}, "°C": [100, 150, 200, 250, 300, 350, 400], "Rh in a cycle": [0, 0, 0, 0, 0, 0.37, 2.5], "Rh from the precursor alone": [0, 0, 0, 0, 0.012, 0.27, 1.6], "at_325_°C_where_the_cycles_give_no_growth": {"left_on_each_nm2": {"O*": 9.6}, "most_limiting_step": "O2* → O2(g), in the dose and purge of [RhCl(PF3)2]2. Its barrier on the bare face is 1.94 eV. Made ten times faster both ways, it raises the growth a few cycles later from 0.02 to 0.43, the most of 7 tried that pile up no residue. Over the last 20 of 200 more cycles the mean growth is 0.43 with that haste, and 0.02 without."}}, "r²SCAN+rVV10": {"outcomes": {"50 to 125 °C": "no growth of Rh, with solid RhO2 favoured", "150 °C": "no growth of Rh, with solid Rh2O3 favoured", "175 °C": "no growth of Rh, with solid RhO2 favoured", "200 to 325 °C": "no growth of Rh, with solid Rh2O3 favoured", "350 to 475 °C": "self-limited growth", "500 to 650 °C": "unlimited growth"}, "°C": [100, 150, 200, 250, 300, 350, 400], "Rh in a cycle": [0, 0, 0, 0, 0, 8.5, 8.8], "Rh from the precursor alone": [0, 0, 0, 0, 0, 0, 0.098], "at_325_°C_where_the_cycles_give_no_growth": {"left_on_each_nm2": {"O*": 9.9}, "most_limiting_step": "RhCl(PF3)2* → RhCl(PF3)* + PF3*, in the dose and purge of [RhCl(PF3)2]2. Its barrier on the bare face is 0.07 eV. Made ten times faster both ways, it raises the growth a few cycles later from 0.02 to 8.7, the most of 7 tried that pile up no residue. Over the last 20 of 200 more cycles the mean growth is 8.7 with that haste, and 0.02 without."}}, "optB88-vdW": {"outcomes": {"50 to 350 °C": "no growth of Rh, with solid RhO2 favoured", "375 to 450 °C": "unlimited growth, with solid RhO2 favoured", "475 to 650 °C": "unlimited growth"}, "°C": [100, 150, 200, 250, 300, 350, 400], "Rh in a cycle": [0, 0, 0, 0, 0, 0.14, 1.8], "Rh from the precursor alone": [0, 0, 0, 0, 0.015, 0.14, 1.4], "at_350_°C_where_the_cycles_give_no_growth": {"left_on_each_nm2": {"O*": 9.4}, "most_limiting_step": "PF3* + O* → POF3*, in the dose and purge of [RhCl(PF3)2]2. Its barrier on the bare face is 0.59 eV. Made ten times faster both ways, it raises the growth a few cycles later from 0.14 to 7, the most of 7 tried that pile up no residue. Over the last 20 of 200 more cycles the mean growth is 7 with that haste, and 0.14 without."}}, "RPBE": {"outcomes": {"50 to 100 °C": "no growth of Rh, with solid RhO2 favoured", "125 to 250 °C": "no growth of Rh", "275 to 325 °C": "self-limited growth", "350 to 450 °C": "unlimited growth", "475 to 650 °C": "etching"}, "°C": [100, 150, 200, 250, 300, 350, 400], "Rh in a cycle": [0, 0, 0, 0.016, 0.72, 3.0, 6.0], "Rh from the precursor alone": [0, 0, 0, 0.009, 0.11, 0.98, 6.2], "at_250_°C_where_the_cycles_give_no_growth": {"left_on_each_nm2": {"O*": 8.1}, "most_limiting_step": "O2* → O2(g), in the dose and purge of [RhCl(PF3)2]2. Its barrier on the bare face is 1.27 eV. Made ten times faster both ways, it raises the growth a few cycles later from 0.016 to 0.33, the most of 7 tried that pile up no residue. Over the last 20 of 200 more cycles the mean growth is 0.33 with that haste, and 0.016 without."}}, "rev-vdW-DF2, if every adsorbate crowds every other": {"50 to 325 °C": "no growth of Rh, with solid RhO2 favoured", "350 to 400 °C": "unlimited growth, with solid RhO2 favoured", "425 to 650 °C": "unlimited growth"}, "rev-vdW-DF2, if a metal atom can join or leave the film with one halogen, as at a kink": {"50 to 325 °C": "no growth of Rh, with solid RhO2 favoured", "350 to 400 °C": "unlimited growth, with solid RhO2 favoured", "425 to 650 °C": "unlimited growth"}}, "one_simulated_cycle": {"about": "Cycle 3 of rev-vdW-DF2's simulation at 350 °C, on each nm². Only the largest amounts are given.", "doses": [{"dose": "[RhCl(PF3)2]2", "gases_given_off_less_taken_up": {"PF3(g)": 0.46, "RhCl(PF3)2(g)": -0.37, "POF3(g)": 0.28, "O2(g)": 0.12}, "left_after_its_purge": {"O*": 8.8, "Cl*": 0.37}}, {"dose": "O2", "gases_given_off_less_taken_up": {"O2(g)": -0.26, "Cl2(g)": 0.18}, "left_after_its_purge": {"O*": 9.4}}]}, "simulated_window_up_to_400_°C": {"rev-vdW-DF2": "none", "r²SCAN+rVV10": "350 to 400 °C", "optB88-vdW": "none", "RPBE": "275 to 325 °C", "agreement": "The functionals disagree on whether there is one.", "rev-vdW-DF2, if every adsorbate crowds every other": "none", "rev-vdW-DF2, if a metal atom can join or leave the film with one halogen, as at a kink": "none"}}